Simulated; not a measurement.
{"formula": "KNa2O(OH)", "space_group": "I4mm", "property": "point defect", "of": {"defect": "Mg on Na's site"}, "method": {"name": "HSE06 supercell at one k-point, with the atoms held where r²SCAN left them after a search in PBEsol, and corrected for its size", "program": "VASP 6.6.1, with our DFT code for the band gap and the permittivities, and pydefect 0.10.1 for the correction"}, "notes": ["Charges from +1 to −1 were calculated, in a supercell of 54 atoms whose images lie 9.8 Å apart. There, at one mean-value k-point, away from Γ, VASP relaxed nine defect structures with PBEsol, and then, with r²SCAN, the best at each charge that the defect held. A relaxation stops, often at its first step in the second functional, once it is predicted to gain under 4 meV more in the first or 8 meV in the second, and that gain is counted. One that runs out of steps may have up to 50 meV left. The size correction (after Kumagai and Oba) uses a static permittivity of 8.2 to 14.2 by axis.", "Only the nearest neighbours are listed, so longer bonds may be left out.", "The remaining notes are on the crystal's structure and ground state.", "The gap in r²SCAN is typically 20 to 30% too narrow, by our tests."], "caution": "Some of these results are doubtful; see the notes after them.", "structure": {"cell": {"a": 3.901, "c": 10.448}, "sites": [["K", "2a", 0, 0, 0], ["Na", "4b", 0, 0.5, 0.2416], ["O", "2a", 0, 0, 0.364], ["O", "2a", 0, 0, 0.6302], ["H", "2a", 0, 0, 0.4601]], "relaxed_in": "r²SCAN", "starting_structure": "a calculated one, made by putting other elements into a structure from the Materials Project or the Crystallography Open Database and relaxing it with the learned potential PET-OMat"}, "values": {"host_band_gap_eV": 3.84, "stable_charges": [1, 0], "transition_levels": [{"charges": "+1/0", "above_valence_band_eV": 3.8, "below_conduction_band_eV": 0.04, "kind": "shallow donor"}]}, "ground_state": {"method": "r²SCAN", "program": "our DFT code", "energy_above_hull_meV_per_atom": 41, "magnetic_order": "none"}, "notes_on_the_results": {"notes": ["VASP then ran HSE06 on two of the defect's structures and on the perfect cell, with the atoms held. Those are the states that were stable in r²SCAN or might become so, and the hybrid hasn't tested any other charge. The valence-band top is the perfect cell's highest level, moved by r²SCAN's step from its k-point to the true top, and the gap of 3.8 eV is HSE06's by our DFT code.", "As the Fermi level rises through the gap, the defect's charge goes from +1 to 0. (+1/0) is shallow: no deeper state of its electron was found, and a hydrogen-like model with a calculated band mass of 0.41 free-electron masses binds it by roughly 0.04 eV. No negative state was found to be stable in the gap.", "Counting from the valence-band top, the study from r²SCAN's energies, in the same gap, has (+1/0) shallow, about 0.04 eV from the conduction-band bottom by a hydrogen-like model.", "At a charge of +1, it has 4 O at 1.95 to 2.06 Å and 4 Na at 2.82 Å, where Na had 4 O at 2.27 to 2.33 Å and 4 Na at 2.76 Å.", "In HSE06 some of the charge is in a band at a charge of 0, so that state is left out.", "At a charge of −1 the extra electrons spread widely from each of the search's usual starting structures that settled in PBEsol, whose conduction band lies too low. So three distorted starting structures were relaxed again at a k-point where that band lies 0.88 eV higher. The lowest structure that kept those electrons localised was relaxed in r²SCAN at the usual k-point, and kept them there too.", "These further numbers aren't settled. A state at a charge of 0 isn't counted, since some of the charge is in a band. If it is counted, then by HSE06's own states, at +1 and 0, (+1/0) lies 0.36 eV inside the conduction band. The energy of so spread an electron depends on the cell. At its one k-point, the perfect crystal's lowest empty level lies 0.82 eV above the conduction-band bottom, and the electron gains up to 0.18 eV by exchange with itself.", "A shallow level's depth isn't the hybrid's own, since the model takes its mass and permittivity from the study in r²SCAN. HSE06 often makes so wide a gap too narrow, by a few tenths of an eV or, in the widest, by over 2 eV, so levels may lie further from one edge or both than is given, and one just inside the true gap may be missed."], "on_the_method": {"known_error": "Twenty donors' levels were 0.13 eV from measured ones on average, but the eight deeper than 0.1 eV were 0.3 off and the worst 1.2."}}, "run_times": {"this_property": ["Our DFT code, r²SCAN single point (6 atoms, 128 k-points): 5 s on 4 vCPUs (Intel Xeon).", "Our DFT code, HSE06 single point with band energies, 2 runs (6 atoms, 147 k-points): 2.6 min (bands at 2 k-points) and 2.7 min (bands at 1 k-point) on 16 vCPUs (Intel Xeon).", "Our DFT code, r²SCAN single point with band energies (6 atoms, 243 k-points, bands at 4 k-points): 5 s on 4 vCPUs (Intel Xeon).", "Our DFT code, r²SCAN DFPT Γ-point phonons, permittivity and Born charges with their ground state (6 atoms, 128 k-points, further k-points of its own for the field's response): 17 s on 4 vCPUs (Intel Xeon).", "pydefect, finite-size charge corrections, 10 runs: 2 to 3 s each on 4 vCPUs (AMD EPYC), summing to 28 s.", "Its runs, timed or not, include those on the perfect crystal, and the semilocal search for the defect's structures."]}}